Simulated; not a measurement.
{"material": "Fe(110) on Li₂O(111) (antifluorite structure)", "family": "metal films on oxides and halides", "design": {"metal": "Fe(110)", "substrate": "Li2O(111)"}, "interface": "Fe(110) on Li₂O(111) (antifluorite structure)", "metal_structure": "bcc", "model": "A clean film on a clean face, at 0 K. It is strained to a common cell with at least six of its atoms to a layer, and never to a smaller one or a multiple of that, even where the two lattices match, so it usually meets the face at many different sites. The work of adhesion is the work to part them, or twice the metal's surface energy if that is less. The contact angle follows from it by the Young–Dupré equation.", "method": "r²SCAN+rVV10 with PAW at 450 eV, in the DFT code. The learned potential PET-MAD searched for the face's reconstruction and the film's placing, and DFT relaxed the lowest that it found, with the ceramic's lower half held and the film's outer layers rigid. There is no dipole correction. Each material's crystal and surface energy, and an insulator's band edges, were calculated once beforehand, and aren't among this design's timed runs.", "check_against_measurements": {"summary": "The work of adhesion was compared with published wetting, mostly read at second hand (Harding 1970, Ogino 1973, Li 1992, Gladkikh 2015, and others). Nearly all is of liquid drops, whose works were divided by 0.78, the median ratio of the liquids' measured tensions to the calculated surface energies. On 46 pairs, changes were 0.73 J/m² off, against 0.84 for predicting none, but changes of substrate alone were no better than predicting none, and Fe, Co and Ni on silica came out about 1 J/m² too low. So the least change is supported only for a change of metal. A single contact angle, fitted to all pairs, does better, at 0.60. Pairs that reacted in the laboratory were left out, though some are allowed here, such as Ti on MgO. The angle was not scored, and the height and the barrier are unchecked. Three pairs that were found later, on Y₂O₃ and BaTiO₃, were missed by 0.4 to 0.6 J/m², and leave those figures nearly as they are. Only 16 of the listed crystals were compared, so the rest are unchecked, as are films of Sb, Bi and compounds.", "properties": {"work of adhesion": {"bar": "missed, with an error in a change of 0.73 J/m² where at most 0.45 was allowed, and 73% of signs right where 80% were needed", "least_change_taken_as_resolved": "0.8 J/m²"}}, "failed": {"a work of adhesion's change between two substrates": "an error in a change of 0.68 J/m², against a bar of 0.45 and 0.60 for predicting no change"}}, "warnings": ["PET-MAD has no spin and distorts iron films, so this placing is little better than random. A defect left in the film can lower the work by about 0.25 J/m².", "The pair was screened for reactions by a potential with no spin, which can miss this metal's."], "work_of_adhesion_J_per_m2": 0.85, "work_to_part_J_per_m2": 0.85, "work_to_part_before_sides_relax_J_per_m2": 1.5, "work_to_part_by_PET_MAD_J_per_m2": 0.6, "given_back_as_sides_relax_J_per_m2": {"film": 0.23, "ceramic": 0.42}, "contact_angle_degrees": 135, "metal_surface_energy_J_per_m2": 2.84, "ceramic_surface_energy_mean_of_both_faces_J_per_m2": 0.76, "first_layer_above_highest_ceramic_atom_angstrom": 2.48, "first_layer_to_nearest_ceramic_atom": {"Fe–Li": {"least_angstrom": 2.65, "mean_angstrom": 2.85, "film_atoms": 8, "film_atoms_near_the_least": 7, "near_means_within_angstrom": 0.35}, "Fe–O": {"least_angstrom": 1.88, "mean_angstrom": 3.44, "film_atoms": 8, "film_atoms_near_the_least": 1, "near_means_within_angstrom": 0.35}}, "in_the_top_angstrom_of_a_cell_of_the_bare_face": "1 Li and 1 O", "area_angstrom2": 45.1, "film_principal_strains": [-0.0012, -0.0214], "angle_as_laid_between_film_shortest_in_plane_bond_and_face_shortest_repeat_degrees": 25.3, "k_mesh": [5, 3, 1], "electron_barrier_with_HSE06_edges_eV": 4.38, "ceramic_HSE06_gap_on_its_mesh_eV": 6.67, "barrier_range_over_the_middle_atoms_eV": 0.62, "barrier_definition": "The bulk's HSE06 conduction edge, lined up on the electrostatic potential at the slab's middle atoms, less the slab's r²SCAN+rVV10 Fermi level. The range is the span of those atoms' line-ups. That span is between single sites of a thin, relaxed slab, and isn't the mean's error. In 173 test designs the innermost atoms alone moved the mean by at most about 0.25 eV.", "bulk_HSE06_and_r2SCAN_edges_seconds_on_16_CPUs": 6, "structure_relaxed_by_PET_MAD": {"cell_angstrom": [[4.839, 2.794, 0.0], [-6.451, 5.587, 0.0], [0.0, 0.0, 28.306]], "elements": ["Li", "Li", "Li", "Li", "Li", "O", "O", "O", "O", "O", "Li", "Li", "Li", "Li", "Li", "Li", "Li", "Li", "Li", "Li", "O", "O", "O", "O", "O", "Li", "Li", "Li", "Li", "Li", "Li", "Li", "Li", "Li", "Li", "O", "O", "O", "O", "O", "Li", "Li", "Li", "Li", "Li", "Li", "Li", "Li", "Li", "Li", "O", "O", "O", "O", "O", "Li", "Li", "Li", "Li", "Li", "Fe", "Fe", "Fe", "Fe", "Fe", "Fe", "Fe", "Fe", "Fe", "Fe", "Fe", "Fe", "Fe", "Fe", "Fe", "Fe", "Fe", "Fe", "Fe", "Fe", "Fe", "Fe", "Fe", "Fe", "Fe", "Fe", "Fe", "Fe", "Fe", "Fe", "Fe", "Fe"], "positions_angstrom": [[-4.844, 4.652, 5.5], [1.608, 4.652, 5.5], [-1.618, 4.652, 5.5], [-3.231, 7.446, 5.5], [-0.005, 1.859, 5.5], [-1.616, 6.515, 6.133], [-0.004, 3.721, 6.133], [-3.229, 3.721, 6.133], [-4.842, 6.515, 6.133], [3.222, 3.721, 6.133], [-3.23, 5.585, 6.797], [-1.618, 2.791, 6.797], [-0.005, 5.585, 6.797], [4.834, 2.791, 6.797], [1.608, 2.791, 6.797], [-1.613, 6.516, 8.118], [-0.0, 3.723, 8.118], [-3.226, 3.723, 8.118], [-4.839, 6.516, 8.118], [3.226, 3.723, 8.118], [-3.224, 5.588, 8.782], [-1.611, 2.794, 8.782], [0.002, 5.588, 8.782], [-6.45, 5.588, 8.782], [1.615, 2.794, 8.782], [-4.839, 4.656, 9.442], [1.613, 4.656, 9.442], [-1.613, 4.656, 9.442], [3.226, 1.862, 9.442], [0.0, 1.862, 9.442], [-3.264, 5.568, 10.752], [-1.614, 2.788, 10.752], [0.038, 5.566, 10.743], [0.004, 0.042, 10.747], [1.609, 2.797, 10.763], [-4.864, 4.64, 11.44], [1.627, 4.65, 11.408], [-1.618, 4.689, 11.439], [-3.198, 7.433, 11.462], [0.003, 1.864, 11.415], [-1.613, 6.515, 11.854], [-0.026, 3.727, 12.079], [-3.215, 3.731, 12.086], [1.619, 0.93, 12.099], [3.242, 3.715, 12.092], [-4.825, 4.654, 13.467], [1.601, 4.647, 13.363], [-1.615, 4.656, 13.52], [3.195, 1.862, 13.524], [0.022, 1.876, 13.418], [-1.585, 6.467, 14.735], [-0.008, 3.729, 14.002], [-3.235, 3.718, 13.989], [1.623, 0.914, 14.017], [3.236, 3.721, 14.086], [-3.346, 5.5, 14.88], [-1.652, 2.775, 14.717], [0.152, 5.507, 14.85], [-0.002, 0.132, 14.894], [1.586, 2.862, 14.797], [1.255, 7.481, 17.331], [3.587, 6.736, 17.071], [3.323, 9.077, 16.708], [5.539, 2.984, 17.309], [5.416, 5.334, 17.228], [0.992, 4.997, 17.28], [7.585, 4.362, 17.112], [3.293, 4.197, 17.062], [0.005, 6.39, 18.888], [2.548, 5.516, 18.89], [2.783, 7.908, 18.907], [4.288, 1.798, 18.877], [4.559, 4.245, 18.983], [4.765, 6.697, 18.979], [6.961, 3.351, 19.015], [7.082, 5.842, 18.886], [1.085, 7.69, 20.787], [3.303, 6.643, 20.787], [3.504, 9.087, 20.787], [5.319, 3.151, 20.787], [5.52, 5.595, 20.787], [0.883, 5.246, 20.787], [7.738, 4.548, 20.787], [3.101, 4.198, 20.787], [-0.125, 6.992, 22.806], [2.093, 5.944, 22.806], [2.295, 8.389, 22.806], [4.109, 2.452, 22.806], [4.311, 4.897, 22.806], [4.512, 7.341, 22.806], [6.528, 3.849, 22.806], [6.73, 6.294, 22.806]]}, "structure_relaxed_by_DFT": {"cell_angstrom": [[4.839, 2.794, 0.0], [-6.451, 5.587, 0.0], [0.0, 0.0, 28.306]], "elements": ["Li", "Li", "Li", "Li", "Li", "O", "O", "O", "O", "O", "Li", "Li", "Li", "Li", "Li", "Li", "Li", "Li", "Li", "Li", "O", "O", "O", "O", "O", "Li", "Li", "Li", "Li", "Li", "Li", "Li", "Li", "Li", "Li", "O", "O", "O", "O", "O", "Li", "Li", "Li", "Li", "Li", "Li", "Li", "Li", "Li", "Li", "O", "O", "O", "O", "O", "Li", "Li", "Li", "Li", "Li", "Fe", "Fe", "Fe", "Fe", "Fe", "Fe", "Fe", "Fe", "Fe", "Fe", "Fe", "Fe", "Fe", "Fe", "Fe", "Fe", "Fe", "Fe", "Fe", "Fe", "Fe", "Fe", "Fe", "Fe", "Fe", "Fe", "Fe", "Fe", "Fe", "Fe", "Fe", "Fe"], "positions_angstrom": [[-4.844, 4.652, 5.5], [1.608, 4.652, 5.5], [-1.618, 4.652, 5.5], [-3.231, 7.446, 5.5], [-0.005, 1.859, 5.5], [-1.616, 6.515, 6.133], [-0.004, 3.721, 6.133], [-3.229, 3.721, 6.133], [-4.842, 6.515, 6.133], [3.222, 3.721, 6.133], [-3.23, 5.585, 6.797], [-1.618, 2.791, 6.797], [-0.005, 5.585, 6.797], [4.834, 2.791, 6.797], [1.608, 2.791, 6.797], [-1.613, 6.516, 8.118], [-0.0, 3.723, 8.118], [-3.226, 3.723, 8.118], [-4.839, 6.516, 8.118], [3.226, 3.723, 8.118], [-3.224, 5.588, 8.782], [-1.611, 2.794, 8.782], [0.002, 5.588, 8.782], [-6.45, 5.588, 8.782], [1.615, 2.794, 8.782], [-4.839, 4.656, 9.442], [1.613, 4.656, 9.442], [-1.613, 4.656, 9.442], [3.226, 1.862, 9.442], [0.0, 1.862, 9.442], [-3.253, 5.56, 10.756], [-1.605, 2.789, 10.761], [0.044, 5.566, 10.752], [0.013, 0.029, 10.744], [1.621, 2.79, 10.764], [-4.858, 4.629, 11.445], [1.638, 4.649, 11.402], [-1.606, 4.678, 11.449], [-3.193, 7.423, 11.448], [0.018, 1.86, 11.401], [-1.61, 6.501, 11.893], [0.01, 3.731, 12.084], [-3.206, 3.729, 12.107], [1.628, 0.91, 12.099], [3.266, 3.707, 12.072], [-4.854, 4.618, 13.486], [1.681, 4.623, 13.359], [-1.579, 4.621, 13.531], [3.205, 1.877, 13.487], [0.035, 1.879, 13.378], [-1.568, 6.448, 14.693], [0.052, 3.709, 14.016], [-3.209, 3.711, 14.022], [1.629, 0.906, 14.018], [3.265, 3.715, 14.02], [-3.382, 5.49, 14.845], [-1.568, 2.751, 14.804], [0.267, 5.426, 14.854], [0.006, 0.224, 14.905], [1.632, 2.81, 14.802], [0.812, 7.63, 17.436], [3.086, 6.701, 17.515], [3.301, 9.139, 16.569], [5.051, 3.057, 17.6], [5.272, 5.53, 17.454], [0.554, 5.193, 17.57], [7.572, 4.49, 17.504], [2.855, 4.176, 17.445], [-0.397, 6.919, 19.417], [1.854, 5.91, 19.501], [2.098, 8.362, 19.396], [3.854, 2.423, 19.535], [4.072, 4.852, 19.486], [4.282, 7.269, 19.538], [6.31, 3.792, 19.513], [6.492, 6.245, 19.48], [0.846, 7.647, 21.529], [3.064, 6.599, 21.529], [3.265, 9.044, 21.529], [5.08, 3.107, 21.529], [5.281, 5.552, 21.529], [0.644, 5.202, 21.529], [7.499, 4.504, 21.529], [2.862, 4.155, 21.529], [-0.364, 6.948, 23.548], [1.854, 5.901, 23.548], [2.056, 8.345, 23.548], [3.87, 2.409, 23.548], [4.072, 4.853, 23.548], [4.273, 7.298, 23.548], [6.289, 3.806, 23.548], [6.491, 6.25, 23.548]]}, "notes_on_the_results": {"warnings": ["The ceramic's top, from which the height is taken, is at its highest Li, and 0.21 Å above the bare face's. Of the atoms in its outer 1 Å, 5 of 5 Li have risen by 0.11 to 0.21 Å and 1 of 5 O has risen by 0.62 Å. The rest have kept their heights within 0.1 Å."]}, "run_times": ["search of a film's placings with PET-MAD (92 atoms): 94 s on 16 vCPUs (AMD EPYC).", "r²SCAN+rVV10 relaxation of a slab, 6 runs (32 to 92 atoms): 28 to 1,984 s each on 16 vCPUs (AMD EPYC, Intel Xeon).", "r²SCAN+rVV10 levels of a slab (92 atoms): 128 s on 16 vCPUs (AMD EPYC)."]}